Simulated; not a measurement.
{"formula": "C4H6O4Zn", "space_group": "P2_1/c", "property": "band gap", "method": {"name": "HSE06, without phonons or spin–orbit coupling, but for the values that name the coupling", "program": "dft"}, "notes": ["HSE06's band edges were sought on its k-mesh, at points where the ground state's bands lie at or near their edges, and where its own levels pointed to a narrower gap. So a place that symmetry doesn't fix is usually taken from those bands, and is only rough.", "Coordinates of k are in the reciprocal axes of the conventional cell."], "values": {"band_gap_eV": 6.92, "gap_type": "indirect", "valence_top_at": "Γ", "conduction_bottom_at": "near k = (0.59, 0, −0.3)", "least_direct_gap_eV": 6.97, "least_direct_gap_at": "near k = (0.43, 0, 0.11)", "band_gap_with_spin_orbit_eV": 6.92}, "structure": {"cell": {"a": 14.358, "b": 4.753, "c": 8.945, "beta": 102.69}, "sites": [["Zn", "4e", 0.2499, 0.1752, 0.319], ["H", "4e", 0.0141, 0.6638, 0.8467], ["H", "4e", 0.0608, 0.6618, 0.5207], ["H", "4e", 0.1068, 0.5016, 0.9837], ["H", "4e", 0.3797, 0.8066, 0.6548], ["H", "4e", 0.4271, -0.0541, 0.2943], ["H", "4e", 0.4842, 0.6191, 0.6378], ["C", "4e", 0.0794, 0.7015, 0.9338], ["C", "4e", 0.1501, 0.6509, 0.3606], ["C", "4e", 0.3525, 0.106, 0.0758], ["C", "4e", 0.4164, 0.6034, 0.6727], ["O", "4e", 0.1358, 0.1079, 0.829], ["O", "4e", 0.2218, 0.7232, 0.8317], ["O", "4e", 0.2799, 0.2055, 0.1167], ["O", "4e", 0.3688, 0.1743, 0.9472]], "relaxed_in": "r²SCAN+rVV10", "starting_structure": "a measured one from the Crystallography Open Database"}, "ground_state": {"method": "r²SCAN+rVV10", "program": "dft", "energy_above_hull_meV_per_atom": 104, "band_gap_eV": 5.47, "magnetic_order": "none"}, "notes_on_the_results": {"notes": ["Spin–orbit coupling doesn't change the gap in r²SCAN on this structure, and so is taken not to change HSE06's.", "The remaining notes are on the crystal's structure and ground state.", "Its volume ends 10% smaller than in the measured structure from which it began. The calculation leaves out thermal and zero-point expansion."], "on_the_method": {"known_error": "In our tests on 19 crystals other than halides to which it gave over 6 eV, HSE06 missed the measured gap, mostly an edge of absorption, by 0.65 eV on average, and was usually too narrow."}}, "run_times": {"this_property": ["HSE06 single point with band energies (60 atoms, 12 k-points, bands at 8 k-points): 90 s on 16 vCPUs (AMD EPYC).", "r²SCAN single point, 2 runs (60 atoms): 9 s (18 k-points) and 20 s (80 k-points) on 16 vCPUs (AMD EPYC).", "r²SCAN single point with band energies, 3 runs (60 atoms, 18 k-points): from 13 s (bands at 17 k-points) to 21 s (bands at 42 k-points) on 16 vCPUs (AMD EPYC), summing to 53 s.", "r²SCAN+SOC single point with band energies (60 atoms, 18 k-points, with a search for the band edges over many further k-points): 44 s on 16 vCPUs (AMD EPYC).", "Together these used 58 vCPU-minutes.", "Of these, the runs added for a study of the band edges with spin–orbit coupling (methods run: r²SCAN, r²SCAN+SOC) used 34 vCPU-minutes.", "A calculation may also rest on runs that weren't added for it."]}}